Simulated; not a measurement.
{"formula": "Rb3Ce2PaS6", "space_group": "C2/m", "property": "orbital make-up of the electronic states", "method": {"name": "r²SCAN+rVV10, with Löwdin's projections of the states", "program": "our DFT code", "known_error": "In our tests on 61 crystals, our DFT code and VASP agreed within 0.05 eV on a centre and 1 point on a share nine times in ten, but another choice of orbitals often changes a share by 10 to 60% of itself, and typically moves a centre by 0.1 eV, or by 0.3 for an early metal's d and 0.7 for a metal's p."}, "notes": ["Our DFT code projects the states on free atoms' orbitals, made orthogonal by Löwdin's method, and our own script averages over energy, so counts and shares are approximate.", "A shell's centre is the mean energy of the middle 80% of its filled states, over all its element's atoms, and its marks are the means around their 10% and 90% points. Its count includes its share of the bonds, so a formally empty shell has one too.", "Energies are from the Fermi level, and states are counted down to −12 eV, or −17 for Rb 4p, Ce 5d, Pa 6d and S 3p. A shell may have gaps between its marks, so its centre is a mean and needn't be a level. Weight in a distant band can pull a mark far out, and the centre too.", "In reality the 5f states of Pa are much changed by spin–orbit coupling and by correlation, which are left out, so their figures are only a rough guide.", "Densities of states are of both spins, and are converged to about 5%, except beside narrow peaks and in dips. Those at the Fermi level are averaged over about 0.1 eV, so beside a steep edge they take in its tail.", "The empty d shell of Rb isn't projected on, though those of Ca, Sr and Ba are. So the other atoms' figures take in part of that weight, and can read up to about a fifth higher than they would beside one of those three.", "The rest of the states lies in shells that aren't named, such as most elements' outer s, or in no orbital, as between the atoms. Most metals' empty p shells aren't projected on, so their neighbours' counts and shares take in part of that weight.", "The d shells of Ce and Pa are wide enough to take in part of the neighbours' states, so their weight in the filled states and at the Fermi level can be too high.", "These states are calculated without spin–orbit coupling, which would split Ce 4f and Rb 4p.", "The remaining notes are on the crystal's structure and ground state.", "Few compounds of Pa have been made, so a missing competing phase is likelier than usual.", "r²SCAN leaves the 4f electron of trivalent Ce at the Fermi level, which can make an insulator a metal. A partly filled 4f shell has several states in r²SCAN, and a calculation can end in one that is up to 0.1 eV per atom above the lowest.", "A partly filled 5f shell has several states in r²SCAN, and a calculation can end in one that is up to 0.1 eV per atom above the lowest, with another gap and another ranking of the magnetic orders.", "r²SCAN puts the filled 5f levels of protactinium too high and the empty ones too low, which can close a gap, and then makes its magnetic order unreliable.", "r²SCAN+rVV10 can give a metal moments that are too large, or that the real one lacks, and can choose the wrong order."], "caution": "The crystal's structure or ground state is in some doubt; see the notes after the results.", "structure": {"cell": {"a": 7.265, "b": 12.576, "c": 7.997, "beta": 107.66}, "sites": [["Rb", "2a", 0, 0, 0], ["Rb", "4g", 0, 0.3309, 0], ["Ce", "4h", 0, 0.1674, 0.5], ["Pa", "2d", 0, 0.5, 0.5], ["S", "4i", 0.2433, 0, 0.6997], ["S", "8j", 0.2283, 0.3392, 0.7003]], "relaxed_in": "r²SCAN+rVV10", "starting_structure": "a calculated one from the Alexandria database"}, "values": {"filled_shells": {"Rb 4p": {"electrons_per_atom": 6.0, "centre_eV": -12.78, "lower_mark_eV": -13.4, "upper_mark_eV": -12.5}, "Ce 5d": {"electrons_per_atom": 1.7, "centre_eV": null, "lower_mark_eV": null, "upper_mark_eV": -2.0}, "Ce 4f": {"electrons_per_atom": 1.3, "centre_eV": -0.9, "lower_mark_eV": -3.0, "upper_mark_eV": -0.4}, "Pa 6d": {"electrons_per_atom": 2.3, "centre_eV": null, "lower_mark_eV": null, "upper_mark_eV": -3.2}, "Pa 5f": {"electrons_per_atom": 1.9, "centre_eV": -1.44, "lower_mark_eV": -3.9, "upper_mark_eV": -0.1}, "S 3p": {"electrons_per_atom": 4.8, "centre_eV": -4.12, "lower_mark_eV": -5.0, "upper_mark_eV": -3.4}}, "states_at_the_fermi_level_per_eV_per_atom": 0.57, "mean_states_per_eV_per_atom_in_ranges_from_the_fermi_level": {"−1.5 to 0 eV": 0.22, "−0.3 to 0 eV": 0.29, "0 to 0.3 eV": 1.08, "0 to 1.5 eV": 2.06}, "shares_at_the_fermi_level_percent": {"Pa 5f": 29, "Ce 4f": 29, "Ce 5d": 21, "Pa 6d": 9, "S 3p": 4, "the rest": 7}, "states_at_the_fermi_level_per_eV_per_atom_of_its_element": {"Ce 5d": 0.72, "Ce 4f": 0.97, "Pa 6d": 0.61, "Pa 5f": 2.0, "S 3p": 0.046}}, "ground_state": {"method": "r²SCAN+rVV10", "program": "our DFT code", "energy_above_hull_meV_per_atom": 28, "magnetic_order": "ferromagnetic", "kind_of_order_is_decided_in_this_method": false}, "notes_on_the_results": {"notes": ["Part of Ce 5d lies far down, among the s bands, which pull its lower mark down to −12.9 eV, and can pull its centre too, which comes out at −5.09 eV, so neither is given as a value.", "Part of Pa 6d lies far down, among the s bands, which pull its lower mark down to −14.0 eV, and can pull its centre too, which comes out at −5.84 eV, so neither is given as a value.", "Within 1.5 eV of the Fermi level the density of states, per eV and atom and averaged over about 0.1 eV, is highest (4.37) at +1.20 eV. It stays above half of that from +0.98 to +1.43 eV. Unaveraged, it is under 0.002, as in a gap or a very light band, from about −3.18 to −0.88 eV.", "The remaining notes are on the crystal's structure and ground state.", "The ground state's moments on protactinium are the spins alone, without the orbital moments that spin–orbit coupling brings. The real moments on protactinium, and their order, may be quite different, or they may vanish.", "The magnetic order is undecided, since the states that were compared may fill their orbitals differently."]}, "run_times": {"this_property": ["Our DFT code, r²SCAN+rVV10 single point with density of states (12 atoms, 180 k-points, 1,089-point k-mesh for the density of states, spin-polarised): 7.5 min on 16 vCPUs (Intel Xeon)."]}}